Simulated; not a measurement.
{"formula": "C18H18N2", "space_group": "P-1", "property": "orbital make-up of the electronic states", "method": {"name": "r²SCAN+rVV10, with Löwdin's projections of the states", "program": "our DFT code", "known_error": "In our tests on 61 crystals, our DFT code and VASP agreed within 0.05 eV on a centre and 1 point on a share nine times in ten, but another choice of orbitals often changes a share by 10 to 60% of itself, and typically moves a centre by 0.1 eV, or by 0.3 for an early metal's d and 0.7 for a metal's p."}, "notes": ["Our DFT code projects the states on free atoms' orbitals, made orthogonal by Löwdin's method, and our own script averages over energy, so counts and shares are approximate.", "A shell's centre is the mean energy of the middle 80% of its filled states, over all its element's atoms, and its marks are the means around their 10% and 90% points. Its count includes its share of the bonds, so a formally empty shell has one too.", "Energies are from the valence-band top, and states are counted down to −12 eV. A shell may have gaps between its marks, so its centre is a mean and needn't be a level. Weight in a distant band can pull a mark far out, and the centre too.", "The shares of the highest filled and the lowest empty state are means over any states that are degenerate with them. Those within 0.3 eV can differ, since a flatter band nearby can outweigh that state.", "The rest of the states lies in shells that aren't named, such as most elements' outer s, or in no orbital, as between the atoms.", "The remaining notes are on the crystal's structure and ground state.", "In a crystal of molecules, the gap in r²SCAN+rVV10 was typically 35 to 45% narrower than by G₀W₀ in our tests."], "caution": "Some of these results are doubtful; see the notes after them.", "values": {"filled_shells": {"C 2p": {"electrons_per_atom": 2.9, "centre_eV": -4.8, "lower_mark_eV": -9.1, "upper_mark_eV": -1.3}, "H 1s": {"electrons_per_atom": 0.7, "centre_eV": -5.69, "lower_mark_eV": -9.7, "upper_mark_eV": -3.2}, "N 2p": {"electrons_per_atom": 3.6, "centre_eV": -4.42, "lower_mark_eV": -10.2, "upper_mark_eV": -1.1}}, "shares_within_0.3_eV_of_the_valence_band_top_percent": {"C 2p": 94, "H 1s": 4, "N 2p": 1, "the rest": 1}, "shares_within_0.3_eV_of_the_conduction_band_bottom_percent": {"N 2p": 53, "C 2p": 42, "H 1s": 1, "the rest": 4}, "shares_of_the_highest_filled_state_percent": {"C 2p": 97, "H 1s": 3, "the rest": 1}, "shares_of_the_lowest_empty_state_percent": {"N 2p": 50, "C 2p": 44, "H 1s": 1, "the rest": 5}}, "structure": {"cell": {"a": 6.051, "b": 6.231, "c": 9.466, "alpha": 101.47, "beta": 100.55, "gamma": 92.02}, "sites": [["C", "2i", 0.0445, 0.3437, 0.3839], ["C", "2i", 0.0924, 0.1832, 0.2664], ["C", "2i", 0.1255, 0.7059, 0.5411], ["C", "2i", 0.1383, 0.0468, 0.168], ["C", "2i", 0.1708, 0.5488, 0.4248], ["C", "2i", 0.2588, 0.9235, 0.5861], ["C", "2i", 0.2865, 0.469, 0.9289], ["C", "2i", 0.354, 0.5985, 0.3462], ["C", "2i", 0.4131, 0.2932, 0.9532], ["H", "2i", 0.1123, 0.4425, 0.8704], ["H", "2i", 0.1817, 0.9278, 0.0806], ["H", "2i", 0.173, 0.0455, 0.6513], ["H", "2i", 0.2877, 0.9847, 0.4903], ["H", "2i", 0.3122, 0.7321, 0.2887], ["H", "2i", 0.3411, 0.1249, 0.9142], ["H", "2i", 0.3822, 0.4553, 0.2665], ["H", "2i", 0.4248, 0.9098, 0.652], ["H", "2i", 0.5128, 0.653, 0.4234], ["N", "2i", 0.3728, 0.6764, 0.9756]], "relaxed_in": "r²SCAN+rVV10", "starting_structure": "a measured one from the Crystallography Open Database"}, "ground_state": {"method": "r²SCAN+rVV10", "program": "our DFT code", "energy_above_hull_meV_per_atom": 254, "magnetic_order": "none"}, "notes_on_the_results": {"notes": ["What a shell has below the lowest energy that is counted, as in the 2s bands of N, O and F, is left out, so its count can be short. That limit may run through a band here, so the marks and centres of N 2p may depend on it.", "The remaining notes are on the crystal's structure and ground state.", "Its volume ends 8% smaller than in the measured structure from which it began. The calculation leaves out thermal and zero-point expansion."]}, "run_times": {"this_property": ["Our DFT code, r²SCAN+rVV10 single point with density of states (38 atoms, 60 k-points, 540-point k-mesh for the density of states): 45 s on 16 vCPUs (AMD EPYC)."]}}